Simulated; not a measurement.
{"formula": "Cs3Y2I9", "space_group": "P6_3/mmc", "property": "relaxed structure and formation energy", "method": {"name": "r²SCAN+rVV10", "program": "our DFT code"}, "notes": ["A learned potential took the relaxation's first steps, and DFT finished it. No distortion of lower symmetry was looked for, except any that an order of spins or orbitals brings, so the crystal may be unstable against one.", "The values with spin–orbit coupling rest on a further run, with no atom moved. All the others leave it out. In our tests on six compounds, our DFT code and VASP differed by 0.01 eV per atom on average in the coupling's effect on the formation energy.", "The hull is built from a list of measured and predicted phases of these elements, in the same method. Most of those were relaxed by a learned potential and then loosely by DFT, which in a few left the potential's cell as it was.", "In our tests the cohesive energies of 22 transition metals missed by 0.4 eV per atom on average, and a compound carries its elements' errors in proportion.", "A label such as Cs1 counts that element's sites, in the structure's order.", "The formation energy is relative to bcc Cs, hcp Y (ferromagnetic in r²SCAN+rVV10, unlike the real metal; the moments lower that metal by about 40 meV per Y atom) and solid I₂.", "The gap of a halide in r²SCAN+rVV10 is typically 25 to 35% too narrow, by our tests.", "With spin–orbit coupling a gap in r²SCAN+rVV10 is usually too narrow, so it needn't be nearer the real one than the gap without."], "caution": "Some of these results are doubtful; see the notes after them.", "structure": {"cell": {"a": 8.358, "c": 21.084}, "sites": [["Cs", "2b", 0, 0, 0.25], ["Cs", "4f", "1/3", "2/3", 0.0711], ["Y", "4f", "1/3", "2/3", 0.6549], ["I", "6h", 0.5006, 0.0012, 0.25], ["I", "12k", 0.1614, 0.3228, 0.5831]], "relaxed_in": "r²SCAN+rVV10", "before_relaxation": {"source": "a measured one from the Crystallography Open Database", "space_group": "P6_3/mmc", "cell": {"a": 8.406, "c": 21.28}, "sites": [["Cs", "2b", 0, 0, 0.25], ["Cs", "4f", "1/3", "2/3", 0.0715], ["Y", "4f", "1/3", "2/3", 0.6548], ["I", "6h", 0.5032, 0.0064, 0.25], ["I", "12k", 0.1629, 0.3258, 0.5842]]}}, "values": {"formation_energy_eV_per_atom": -1.73, "energy_above_hull_meV_per_atom": 1, "cohesive_energy_eV_per_atom": 3.45, "band_gap_eV": 2.88, "gap_is_direct": true, "least_direct_gap_eV": 2.88, "density_g_per_cm3": 4.48, "volume_Å3_per_atom": 45.55, "magnetic_order": "none", "formation_energy_with_spin_orbit_eV_per_atom": -1.713, "band_gap_with_spin_orbit_eV": 2.7, "least_direct_gap_with_spin_orbit_eV": 2.7, "dimensions_of_bonding": 3, "is_polar": false, "nearest_neighbours_Å": {"Y–I": 2.91, "Cs–I": 4.09}, "neighbours": {"Cs1": "12 I (6 at 4.18 and 6 at 4.22 Å) [CsI₁₂ anticuboctahedron]", "Cs2": "12 I (3 at 4.09, 6 at 4.19 and 3 at 4.48 Å) [CsI₁₂ cuboctahedron]", "Y": "6 I (3 at 2.91 and 3 at 3.13 Å) [YI₆ octahedron, angles 83 to 95°]", "I1": "2 Y at 3.13 Å (80° apart) and 4 Cs (2 at 4.18 and 2 at 4.48 Å)", "I2": "1 Y at 2.91 Å and 4 Cs (1 at 4.09, 2 at 4.19 and 1 at 4.22 Å)"}, "lowest_mixture_of_other_formulas": [{"formula": "Cs3YI6", "space_group": "P4_2/m", "share_of_atoms": 0.714, "formation_energy_eV_per_atom": -1.773, "structure_is_by_analogy": true}, {"formula": "YI3", "space_group": "R-3", "share_of_atoms": 0.286, "formation_energy_eV_per_atom": -1.624, "structure_is_from": "the Materials Project"}], "energy_above_that_mixture_meV_per_atom": 1}, "measured": ["Measured at an unlisted temperature: a = 8.406 Å and c = 21.280 Å (Guthrie et al., Inorganic Chemistry 20, 1192, 1981; COD 4344299). The relaxed volume is 2.0% smaller. In the measured cell, the relaxed fractional coordinates put every atom within 0.04 Å of its measured place.", "Measured: volume 46.51 Å³/atom (diffraction)."], "notes_on_the_results": {"notes": ["In a separate calculation of its elastic constants at 0 K, a strain lowered the structure's energy, so it came out mechanically unstable. These values are for it undistorted.", "Through its 6 I, Y shares a face with 1 Y. That count leaves out Cs.", "Another structure of this formula, one built by analogy with a form of Cs₃Y₂Br₉, in space group R-3c, lies 2 meV per atom below the crystal, which counts as a tie, and its volume is about 2% smaller.", "The relaxed crystal is itself among the listed phases, and the Materials Project or the COD lists a sample in its space group.", "No moments survive from a start with parallel spins.", "The band gap is direct, at Γ.", "Its band edges weren't searched for again with spin–orbit coupling, so its gap with that may be too wide."], "on_the_method": {"known_error": "On compounds with a large volume per atom in our tests, it missed measured formation enthalpies by 0.06 eV per atom and volumes by 1.7% on average. Its competing phases and elements may have used any of our builds. Put on one zero, their energies agreed within 0.13 meV per atom in nine of ten, but about one magnetic run in fifty ended in another state."}}, "run_times": {"relaxation_and_ground_state": ["Our DFT code, r²SCAN+rVV10 single point (28 atoms, 18 k-points, spin-polarised): 21 s on 16 vCPUs (AMD EPYC).", "Our DFT code, r²SCAN+rVV10 single point (28 atoms, 9 k-points): 20 s on 4 vCPUs (AMD EPYC).", "Our DFT code, r²SCAN+rVV10 relaxation, 2 runs (28 atoms): 17 s (50 k-points, 2 steps) and 30 s (18 k-points, 7 steps) on 16 vCPUs (AMD EPYC).", "Our DFT code, r²SCAN+rVV10 single point with band energies, 2 runs (28 atoms, 18 k-points): 11 s (bands at 3 k-points) and 23 s (bands at 20 k-points) on 16 vCPUs (AMD EPYC).", "Our DFT code, r²SCAN+rVV10+SOC single point with band energies (28 atoms, 9 k-points, bands at 8 k-points): 37 s on 16 vCPUs (AMD EPYC).", "Together these used 38 vCPU-minutes."]}}